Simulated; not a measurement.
{"formula": "AlH3", "space_group": "Fd-3m", "property": "band gap under pressure", "method": {"name": "r²SCAN, from cells of slightly less and more volume with the shape and atoms relaxed, at 0 K", "program": "dft", "known_error": "In our tests of r²SCAN on nine mostly stiff crystals without moments, the gap's dE/d ln V was on average 1.0 eV from the measured one and its dE/dP 7 meV per GPa, though a soft crystal's error per GPa can be many times that."}, "notes": ["The remaining notes are on the crystal's structure and ground state.", "A real form can lie above another if it is made at high pressure or temperature. DFT can also misrank two forms, as r²SCAN puts rutile above anatase, and hcp Co above bcc.", "The gap in r²SCAN is typically 20 to 30% too narrow, by our tests."], "values": {"gap_slope_with_pressure_meV_per_GPa": 106, "gap_slope_with_log_volume_eV": -3.99, "least_direct_gap_slope_with_log_volume_eV": 3.07, "hydrostatic_bulk_modulus_GPa": 37.7}, "measured": ["Measured on AlH3 (R-3c): bulk modulus 40 GPa.", "Measured on AlH3 (R-3c): bulk modulus 47.9 GPa (298 K, DAC XRD compression)."], "structure": {"origin_choice": 2, "cell": {"a": 9.003}, "sites": [["Al", "16c", 0, 0, 0], ["H", "48f", 0.3191, 0.125, 0.125]], "relaxed_in": "r²SCAN", "starting_structure": "a calculated one from the Materials Project"}, "ground_state": {"method": "r²SCAN", "program": "dft", "energy_above_hull_meV_per_atom": 10, "band_gap_eV": 3.83, "magnetic_order": "none"}, "notes_on_the_results": {"notes": ["With 2% less and more volume (steps of 0.02 in ln V), and the shape and atoms relaxed, the pressure changes by +0.77 and −0.74 GPa, which is a bulk modulus of 37.7 GPa.", "The r²SCAN gap changes by +80 meV when squeezed and by −80 meV when stretched, so dE/d ln V is −3.99 eV and dE/dP is 105.9 meV per GPa.", "The least direct gap changes by −64 meV when squeezed and by +59 meV when stretched, so its dE/d ln V is 3.07 eV and its dE/dP is −81.4 meV per GPa.", "The remaining notes are on the crystal's structure and ground state.", "The crystal lies 10 meV per atom above another structure of this formula, one from the Materials Project in space group R-3c."]}, "run_times": {"this_property": ["r²SCAN relaxation in a fixed cell, 2 runs (16 atoms, 6×6×6 k-mesh): 7 s (1 step) and 10 s (3 steps) on 16 vCPUs (Intel Xeon).", "r²SCAN relaxation in a fixed cell (16 atoms, 6×6×6 k-mesh, 3 steps): 9 s on 4 vCPUs (Intel Xeon).", "r²SCAN single point with band energies, 3 runs (16 atoms, 4×4×4 k-mesh, bands at 22 k-points): 6 s each on 4 vCPUs (Intel Xeon), summing to 18 s.", "Together these used 6.3 vCPU-minutes."]}}